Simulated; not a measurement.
{"formula": "ZrFeP", "space_group": "Pnma", "property": "magnetic ground state among collinear orders", "method": {"name": "r²SCAN", "program": "dft", "known_error": "On metals of V to Ni other than oxides and halides in our tests, it told rightly whether a magnet has a net moment or is an antiferromagnet in 82 of 96, made strong magnets' net moments 14% too large on average, and gave moments to 13 of 22 that have no magnetic order."}, "notes": ["The moments are spins alone, and a site's is that within a sphere whose radius is about 0.4 of its atom's shortest bond.", "r²SCAN puts the magnetic metals Cr, Fe and Co too low in energy beside many of their compounds, so one that has been made can seem unstable, most of all where that element is among its competing phases.", "r²SCAN can give a metal moments that are too large, or that the real one lacks, and can choose the wrong order."], "caution": "Some of these results are doubtful; see the notes after them.", "values": {"magnetic_order": "antiferromagnetic", "kind_of_order_is_decided_in_this_method": true, "net_moment_μB_per_formula_unit": 0.0, "site_moments_μB": {"Fe": [2.31, -2.31]}, "list_of_orders": [{"order": "the ground state's order (spins opposed in none of the Fe–Fe pairs at 2.65 Å and all at 4.28 Å)", "energy_meV_per_magnetic_atom": -86}, {"order": "spins opposed in none of the Fe–Fe pairs at 2.65 Å and half at 4.28 Å", "energy_meV_per_magnetic_atom": -57}, {"order": "parallel spins", "energy_meV_per_magnetic_atom": 0}, {"order": "spins opposed in all of the Fe–Fe pairs at 2.65 Å and all at 4.28 Å", "energy_meV_per_magnetic_atom": 23}]}, "structure": {"cell": {"a": 6.413, "b": 3.598, "c": 7.571}, "sites": [["Zr", "4c", 0.0304, 0.25, 0.173], ["Fe", "4c", 0.1326, 0.25, 0.5625], ["P", "4c", 0.2699, 0.25, 0.8754]], "relaxed_in": "r²SCAN", "starting_structure": "a calculated one from the Materials Project"}, "ground_state": {"method": "r²SCAN", "program": "dft", "energy_above_hull_meV_per_atom": 22}, "notes_on_the_results": {"notes": ["By their coarse meshes of k-points, the list's energies can be several meV off.", "Spins are parallel out to 3.60 Å, and opposed in all of the Fe–Fe pairs at 4.28 Å and in all at 4.45 Å. The spins form (100) layers 1.5 to 1.7 Å apart, two up and two down.", "This is the lowest state found from 30 collinear starts. The list's distances and energies, per Fe, are from rougher runs with fewer k-points, on one structure close to the final one. With the two compared states relaxed and with the full k-points, this state lies 73 meV per Fe below parallel spins. The list leaves out further states, from +65 up."]}}